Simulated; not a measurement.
{"material": "ScGa on 3C-SiC(001)", "family": "contacts to silicon carbide", "design": {"semiconductor": "3C-SiC", "face": "(001)", "contact": "ScGa"}, "name": "ScGa on 3C-SiC(001)", "semiconductor": "3C-SiC", "semiconductor_face": "(001)", "contact": "ScGa", "contact_structure": "relaxed from COD 2310243", "contact_space_group": "Cmcm", "spin": "none, so any magnetic order is left out", "terminating_element": null, "segregated_element": null, "method": "Periodic cells of alternating semiconductor and contact, each with two interfaces and its own orientation of the contact, which takes the strain. The learned potential PET-MAD chose each cell's endings and arrangement. Our DFT code then relaxed all but the semiconductor's middle in r²SCAN (PAW, 480 eV). A barrier joins r²SCAN's Fermi level to the bulk's HSE06 band edges through the electrostatic potential in that middle, with spin–orbit coupling in the valence edge. It and the interface energy are means of the cell's two interfaces. The interface energy is against the bulk semiconductor and the strained contact, whose strain energy is the learned potential's, at the chemical potentials given, which are in the middle of any range that is left free, and against the pure element for any added atoms. That with no reservoir has each cell at the potentials that favour it least, of those that the two crystals allow. A relaxation has settled once its forces are under 0.12 eV/Å and the next step promises under 0.03 eV, or once they are under 0.35 eV/Å and two steps have gained under 0.03 eV.", "check_against_measurements": {"summary": "This method failed its comparison with measurements on such contacts. Against 8 published barriers of cleanly laid or reacted contacts on bare 6H-SiC, it was 0.39 eV off (root mean square), and 0.18 eV too high on average. Seven more, on oxygen-covered 3C-SiC, were 0.71 eV too low. Over all 15, the difference between two contacts was 0.51 eV off, which is worse than the 0.41 eV of predicting none, and had the right sign in only 12 of 23 pairs that differ by 0.2 eV or more. Most compounds, and interface energies, are unchecked. The calculated gaps are 0.11 to 0.14 eV under the measured ones in Hara's thesis (Kyoto University). So these values are this method's, and aren't known to be a real contact's.", "properties": {}}, "notes": ["every interface is clean and at 0 K; the search lets the outer 3 to 4 Å of each crystal mix, which for a reactive metal can take up most or all of the contact, as that may be only 11 Å thick", "the search is short and can miss the lowest arrangement, and the barriers have no image lowering or band bending", "the k-mesh is shifted to leave out the zone's centre, so states at a band's very edge aren't sampled; a negative barrier means that the Fermi level lies in the band, and its size is rough", "VASP supplied the band edges' small steps from the k-mesh to the true extrema, and the spin–orbit shift"], "caution": "Some of these results are doubtful; see the notes after them.", "electron_barrier_eV": 0.25, "hole_barrier_eV": 1.97, "hse06_band_gap_eV": 2.22, "interface_energy_J_per_m2": 1.71, "interface_energy_with_no_reservoir_J_per_m2": 2.51, "values_are": "means over the cells", "cells_without_a_result": 0, "barrier_standard_error_eV": 0.19, "barrier_standard_error_is": "from the 0.27 eV by which such a contact's cells usually scatter", "chemical_potentials_against_the_elements_eV": {"Si": -0.36, "C": -0.36, "Sc": -0.7, "Ga": -0.7}, "cells": [{"contact_face": "(021)", "contact_strains_percent": [1.4, -3.6], "area_angstrom2": 75.8, "formula": "C72Ga23Sc31Si81", "electron_barrier_eV": 0.06, "hole_barrier_eV": 2.16, "interface_energy_J_per_m2": 1.62, "rough_electron_barriers_at_the_semiconductors_upper_and_lower_faces_from_the_field_in_its_middle_eV": [0.13, 0.0], "k_mesh": [4, 4, 1], "largest_force_eV_per_angstrom": 0.117, "relaxation_settled": true, "thickest_mixed_layer_angstrom": 1.8, "contact_atoms": 54, "contact_atoms_over_3.6_angstrom_from_the_semiconductors": 33, "structure_from_the_learned_potential": {"lattice_angstrom": [[6.157, 6.157, 0.0], [-6.157, 6.157, 0.0], [1.028, 4.714, 35.804]], "species": ["Sc", "Sc", "Sc", "Sc", "Sc", "Sc", "Ga", "Ga", "Ga", "Ga", "Sc", "Ga", "Sc", "Sc", "Sc", "Sc", "Sc", "Si", "Si", "Si", "Si", "Si", "Si", "Si", "Si", "C", "C", "C", "C", "C", "C", "C", "C", "Si", "Si", "Si", "Si", "Si", "Si", "Si", "Si", "C", "C", "C", "C", "C", "C", "C", "C", "Si", "Si", "Si", "Si", "Si", "Si", "Si", "Si", "C", "C", "C", "C", "C", "C", "C", "C", "Si", "Si", "Si", "Si", "Si", "Si", "Si", "Si", "C", "C", "C", "C", "C", "C", "C", "C", "Si", "Si", "Si", "Si", "Si", "Si", "Si", "Si", "C", "C", "C", "C", "C", "C", "C", "C", "Si", "Si", "Si", "Si", "Si", "Si", "Si", "Si", "C", "C", "C", "C", "C", "C", "C", "C", "Si", "Si", "Si", "Si", "Si", "Si", "Si", "Si", "C", "C", "C", "C", "C", "C", "C", "C", "Si", "Si", "Si", "Si", "Si", "Si", "Si", "Si", "C", "C", "C", "C", "C", "C", "C", "C", "Si", "Si", "Si", "Si", "Si", "Si", "Si", "Si", "C", "C", "C", "C", "C", "C", "C", "C", "Si", "Si", "Si", "Si", "Si", "Si", "Si", "Si", "Sc", "Sc", "Sc", "Sc", "Sc", "Sc", "Sc", "Si", "Ga", "Ga", "Ga", "Ga", "Ga", "Ga", "Sc", "Sc", "Sc", "Sc", "Sc", "Sc", "Ga", "Ga", "Ga", "Ga", "Ga", "Ga", "Sc", "Sc", "Sc", "Sc", "Sc", "Sc", "Ga", "Ga", "Ga", "Ga", "Ga", "Ga"], "cartesian_positions_angstrom": [[0.003, 9.759, -15.279], [4.079, 6.453, -15.17], [-4.064, 6.441, -15.174], [0.007, 6.508, -15.13], [-1.927, 3.72, -14.958], [1.956, 3.725, -14.964], [-2.189, 8.142, -13.964], [2.193, 8.158, -13.965], [-1.368, 10.778, -13.019], [1.361, 10.784, -13.014], [0.009, 1.474, -12.909], [0.017, 4.68, -12.748], [0.001, 7.993, -12.499], [2.86, 6.218, -11.85], [-2.856, 6.215, -11.843], [-2.98, 3.069, -11.516], [2.981, 3.067, -11.516], [1.188, 10.8, -10.371], [-1.191, 10.8, -10.37], [1.23, 1.475, -10.358], [-1.228, 1.474, -10.359], [1.196, 4.654, -10.318], [-1.194, 4.652, -10.318], [1.25, 7.71, -10.218], [-1.249, 7.71, -10.218], [1.533, 3.063, -9.313], [-1.534, 3.062, -9.314], [4.634, 6.139, -9.257], [-1.555, 9.283, -9.257], [1.552, 9.283, -9.257], [-4.636, 6.139, -9.258], [-1.533, 6.158, -9.224], [1.529, 6.158, -9.223], [3.061, 3.093, -8.189], [3.089, 6.151, -8.187], [-3.063, 3.092, -8.19], [-3.091, 6.151, -8.187], [-0.0, 3.072, -8.178], [-0.001, 9.264, -8.139], [-0.0, 12.31, -8.131], [-0.001, 6.158, -8.116], [-3.086, 7.702, -7.113], [3.084, 7.702, -7.114], [-3.073, 4.619, -7.098], [3.071, 4.62, -7.096], [-0.001, 1.546, -7.083], [-0.002, 4.604, -7.078], [-0.001, 7.714, -7.074], [-0.001, 10.781, -7.057], [4.614, 7.701, -5.99], [-4.615, 7.7, -5.99], [-1.55, 7.702, -5.99], [1.549, 7.702, -5.991], [1.541, 4.616, -5.985], [-1.543, 4.616, -5.985], [-4.608, 4.618, -5.982], [4.608, 4.618, -5.982], [-1.542, 3.079, -4.904], [-1.541, 6.16, -4.909], [-4.615, 6.16, -4.907], [1.541, 3.079, -4.904], [1.54, 6.16, -4.909], [1.544, 9.236, -4.903], [-1.544, 9.236, -4.903], [4.614, 6.16, -4.907], [0.0, 0.0, -3.81], [0.0, 3.079, -3.81], [-3.079, 3.079, -3.81], [-3.079, 6.157, -3.81], [3.079, 3.079, -3.81], [3.079, 6.157, -3.81], [0.0, 6.157, -3.81], [0.0, 9.236, -3.81], [0.0, 1.539, -2.721], [0.0, 4.618, -2.721], [-3.079, 4.618, -2.721], [-3.079, 7.696, -2.721], [3.079, 4.618, -2.721], [3.079, 7.696, -2.721], [0.0, 7.696, -2.721], [0.0, 10.775, -2.721], [1.539, 10.775, -1.633], [1.539, 1.539, -1.633], [4.618, 7.696, -1.633], [-1.539, 4.618, -1.633], [-1.539, 7.696, -1.633], [4.618, 4.618, -1.633], [1.539, 4.618, -1.633], [1.539, 7.696, -1.633], [-4.618, 6.157, -0.544], [1.539, 3.079, -0.544], [-1.539, 3.079, -0.544], [-1.539, 6.157, -0.544], [-1.539, 9.236, -0.544], [4.618, 6.157, -0.544], [1.539, 6.157, -0.544], [1.539, 9.236, -0.544], [-3.079, 3.079, 0.544], [-3.079, 6.157, 0.544], [0.0, 0.0, 0.544], [0.0, 3.079, 0.544], [0.0, 6.157, 0.544], [0.0, 9.236, 0.544], [3.079, 3.079, 0.544], [3.079, 6.157, 0.544], [-3.079, 4.618, 1.633], [-3.079, 7.696, 1.633], [0.0, 1.539, 1.633], [0.0, 4.618, 1.633], [0.0, 7.696, 1.633], [0.0, 10.775, 1.633], [3.079, 4.618, 1.633], [3.079, 7.696, 1.633], [4.618, 7.696, 2.721], [-1.539, 4.618, 2.721], [-4.618, 4.618, 2.721], [1.539, 1.539, 2.721], [1.539, 4.618, 2.721], [1.539, 7.696, 2.721], [-1.539, 7.696, 2.721], [4.618, 4.618, 2.721], [-1.539, 3.079, 3.81], [-1.539, 6.157, 3.81], [-4.618, 6.157, 3.81], [1.539, 3.079, 3.81], [1.539, 6.157, 3.81], [1.539, 9.236, 3.81], [-1.539, 9.236, 3.81], [4.618, 6.157, 3.81], [-0.0, 0.003, 4.898], [0.001, 3.072, 4.893], [-3.078, 3.08, 4.892], [-3.078, 6.161, 4.896], [3.079, 3.064, 4.888], [3.079, 6.16, 4.894], [0.001, 6.16, 4.898], [-0.0, 9.228, 4.894], [3.079, 4.597, 5.963], [3.079, 7.708, 5.989], [0.005, 4.611, 5.982], [-3.079, 4.626, 5.99], [-0.005, 10.768, 5.983], [0.007, 1.542, 6.01], [-0.006, 7.699, 6.011], [-3.079, 7.689, 6.017], [4.601, 4.601, 7.045], [1.556, 4.6, 7.043], [-1.53, 4.62, 7.056], [-4.627, 4.62, 7.058], [1.547, 7.699, 7.082], [-1.542, 7.694, 7.103], [-1.545, 1.543, 7.082], [1.543, 1.536, 7.103], [4.574, 6.145, 8.112], [1.586, 6.144, 8.109], [1.542, 9.242, 8.166], [-1.542, 3.086, 8.164], [-1.509, 6.153, 8.194], [-4.647, 6.153, 8.196], [-1.552, 9.227, 8.208], [1.551, 3.069, 8.204], [-3.078, 5.774, 9.199], [0.11, 5.883, 9.201], [-0.107, 12.042, 9.206], [-0.018, 3.385, 9.238], [0.019, 9.544, 9.239], [-3.077, 3.317, 9.246], [3.077, 3.516, 9.287], [3.079, 5.938, 9.284], [-4.612, 7.607, 10.4], [-1.535, 7.606, 10.397], [1.409, 7.885, 11.086], [-1.398, 1.728, 11.098], [0.719, 4.652, 11.585], [-0.699, 10.807, 11.594], [-3.073, 4.678, 11.704], [3.091, 3.061, 11.912], [3.085, 6.026, 12.534], [-5.111, 6.153, 12.795], [-1.033, 6.148, 12.787], [-0.918, 8.575, 13.19], [0.939, 2.421, 13.181], [3.082, 8.556, 13.284], [1.064, 10.178, 14.508], [-1.053, 4.013, 14.487], [5.103, 6.79, 14.515], [1.066, 6.79, 14.498], [3.099, 4.073, 14.533], [-3.065, 6.906, 14.513], [-0.991, 8.386, 15.748], [3.069, 8.339, 15.77], [1.025, 2.236, 15.724], [-0.998, 10.817, 16.386], [-3.068, 4.662, 16.374], [1.024, 4.67, 16.344], [-0.965, 6.198, 17.571], [3.035, 6.174, 17.568], [-5.116, 6.207, 17.578], [-1.027, 2.898, 17.61], [-3.067, 9.046, 17.6], [1.044, 9.007, 17.715], [-1.01, 10.551, 18.883], [-3.074, 4.408, 18.883], [1.032, 4.42, 18.846], [5.058, 6.905, 19.382], [-2.984, 6.915, 19.384], [1.04, 6.781, 19.781]]}, "structure_relaxed_in_r2scan": {"lattice_angstrom": [[6.157, 6.157, 0.0], [-6.157, 6.157, 0.0], [1.037, 4.674, 35.801]], "species": ["Sc", "Sc", "Sc", "Sc", "Sc", "Sc", "Ga", "Ga", "Ga", "Ga", "Sc", "Ga", "Sc", "Sc", "Sc", "Sc", "Sc", "Si", "Si", "Si", "Si", "Si", "Si", "Si", "Si", "C", "C", "C", "C", "C", "C", "C", "C", "Si", "Si", "Si", "Si", "Si", "Si", "Si", "Si", "C", "C", "C", "C", "C", "C", "C", "C", "Si", "Si", "Si", "Si", "Si", "Si", "Si", "Si", "C", "C", "C", "C", "C", "C", "C", "C", "Si", "Si", "Si", "Si", "Si", "Si", "Si", "Si", "C", "C", "C", "C", "C", "C", "C", "C", "Si", "Si", "Si", "Si", "Si", "Si", "Si", "Si", "C", "C", "C", "C", "C", "C", "C", "C", "Si", "Si", "Si", "Si", "Si", "Si", "Si", "Si", "C", "C", "C", "C", "C", "C", "C", "C", "Si", "Si", "Si", "Si", "Si", "Si", "Si", "Si", "C", "C", "C", "C", "C", "C", "C", "C", "Si", "Si", "Si", "Si", "Si", "Si", "Si", "Si", "C", "C", "C", "C", "C", "C", "C", "C", "Si", "Si", "Si", "Si", "Si", "Si", "Si", "Si", "C", "C", "C", "C", "C", "C", "C", "C", "Si", "Si", "Si", "Si", "Si", "Si", "Si", "Si", "Sc", "Sc", "Sc", "Sc", "Sc", "Sc", "Sc", "Si", "Ga", "Ga", "Ga", "Ga", "Ga", "Ga", "Sc", "Sc", "Sc", "Sc", "Sc", "Sc", "Ga", "Ga", "Ga", "Ga", "Ga", "Ga", "Sc", "Sc", "Sc", "Sc", "Sc", "Sc", "Ga", "Ga", "Ga", "Ga", "Ga", "Ga"], "cartesian_positions_angstrom": [[0.001, 9.745, -15.323], [4.083, 6.478, -15.176], [-4.082, 6.48, -15.172], [0.003, 6.476, -15.021], [-2.001, 3.744, -14.992], [2.009, 3.742, -15.001], [-2.142, 8.127, -13.984], [2.143, 8.135, -13.989], [-1.352, 10.848, -13.057], [1.351, 10.851, -13.056], [0.001, 1.516, -12.904], [0.008, 4.539, -12.724], [-0.0, 8.215, -12.441], [2.793, 6.213, -11.964], [-2.79, 6.212, -11.964], [-2.922, 3.076, -11.601], [2.924, 3.075, -11.601], [1.207, 10.786, -10.384], [-1.204, 10.786, -10.385], [1.258, 1.452, -10.38], [-1.257, 1.452, -10.38], [1.196, 4.657, -10.308], [-1.196, 4.657, -10.307], [1.283, 7.697, -10.226], [-1.28, 7.696, -10.226], [1.539, 3.046, -9.313], [-1.539, 3.046, -9.313], [4.636, 6.128, -9.252], [-1.556, 9.268, -9.248], [1.557, 9.268, -9.246], [-4.635, 6.128, -9.251], [-1.524, 6.161, -9.192], [1.524, 6.161, -9.193], [3.059, 3.082, -8.188], [3.091, 6.146, -8.183], [-3.058, 3.082, -8.188], [-3.09, 6.147, -8.182], [0.0, 3.062, -8.199], [0.0, 9.258, -8.144], [0.0, 12.301, -8.136], [0.0, 6.156, -8.1], [-3.087, 7.696, -7.096], [3.088, 7.696, -7.097], [-3.072, 4.612, -7.086], [3.073, 4.612, -7.086], [-0.0, 1.54, -7.08], [-0.0, 4.591, -7.074], [0.0, 7.714, -7.059], [0.0, 10.775, -7.052], [4.616, 7.698, -5.991], [-4.616, 7.698, -5.991], [-1.55, 7.701, -5.988], [1.551, 7.701, -5.988], [1.542, 4.61, -5.988], [-1.542, 4.61, -5.988], [-4.607, 4.614, -5.982], [4.608, 4.614, -5.982], [-1.541, 3.076, -4.898], [-1.54, 6.156, -4.905], [-4.615, 6.158, -4.902], [1.541, 3.076, -4.898], [1.54, 6.156, -4.905], [1.545, 9.235, -4.896], [-1.545, 9.235, -4.896], [4.615, 6.158, -4.902], [0.0, 0.0, -3.81], [0.0, 3.079, -3.81], [-3.079, 3.079, -3.81], [-3.079, 6.157, -3.81], [3.079, 3.079, -3.81], [3.079, 6.157, -3.81], [0.0, 6.157, -3.81], [0.0, 9.236, -3.81], [0.0, 1.539, -2.721], [0.0, 4.618, -2.721], [-3.079, 4.618, -2.721], [-3.079, 7.696, -2.721], [3.079, 4.618, -2.721], [3.079, 7.696, -2.721], [0.0, 7.696, -2.721], [0.0, 10.775, -2.721], [1.539, 10.775, -1.633], [1.539, 1.539, -1.633], [4.618, 7.696, -1.633], [-1.539, 4.618, -1.633], [-1.539, 7.696, -1.633], [4.618, 4.618, -1.633], [1.539, 4.618, -1.633], [1.539, 7.696, -1.633], [-4.618, 6.157, -0.544], [1.539, 3.079, -0.544], [-1.539, 3.079, -0.544], [-1.539, 6.157, -0.544], [-1.539, 9.236, -0.544], [4.618, 6.157, -0.544], [1.539, 6.157, -0.544], [1.539, 9.236, -0.544], [-3.079, 3.079, 0.544], [-3.079, 6.157, 0.544], [0.0, 0.0, 0.544], [0.0, 3.079, 0.544], [0.0, 6.157, 0.544], [0.0, 9.236, 0.544], [3.079, 3.079, 0.544], [3.079, 6.157, 0.544], [-3.079, 4.618, 1.633], [-3.079, 7.696, 1.633], [0.0, 1.539, 1.633], [0.0, 4.618, 1.633], [0.0, 7.696, 1.633], [0.0, 10.775, 1.633], [3.079, 4.618, 1.633], [3.079, 7.696, 1.633], [4.618, 7.696, 2.721], [-1.539, 4.618, 2.721], [-4.618, 4.618, 2.721], [1.539, 1.539, 2.721], [1.539, 4.618, 2.721], [1.539, 7.696, 2.721], [-1.539, 7.696, 2.721], [4.618, 4.618, 2.721], [-1.539, 3.079, 3.81], [-1.539, 6.157, 3.81], [-4.618, 6.157, 3.81], [1.539, 3.079, 3.81], [1.539, 6.157, 3.81], [1.539, 9.236, 3.81], [-1.539, 9.236, 3.81], [4.618, 6.157, 3.81], [-0.0, 0.008, 4.901], [-0.001, 3.075, 4.898], [-3.078, 3.086, 4.899], [-3.078, 6.164, 4.901], [3.079, 3.065, 4.894], [3.079, 6.166, 4.898], [-0.001, 6.166, 4.901], [-0.0, 9.234, 4.899], [3.08, 4.6, 5.954], [3.079, 7.716, 5.986], [-0.004, 4.619, 5.976], [-3.079, 4.636, 5.991], [0.001, 10.777, 5.979], [0.001, 1.544, 6.005], [-0.004, 7.703, 6.004], [-3.078, 7.689, 6.016], [4.604, 4.614, 7.042], [1.551, 4.614, 7.034], [-1.533, 4.629, 7.07], [-4.625, 4.629, 7.07], [1.546, 7.71, 7.086], [-1.536, 7.702, 7.11], [-1.548, 1.551, 7.09], [1.534, 1.543, 7.107], [4.573, 6.147, 8.102], [1.579, 6.148, 8.09], [1.547, 9.257, 8.166], [-1.548, 3.1, 8.167], [-1.503, 6.155, 8.215], [-4.654, 6.156, 8.215], [-1.536, 9.251, 8.184], [1.533, 3.093, 8.171], [-3.078, 5.804, 9.229], [0.138, 5.916, 9.248], [-0.137, 12.075, 9.252], [-0.024, 3.384, 9.262], [0.029, 9.543, 9.268], [-3.079, 3.292, 9.288], [3.069, 3.457, 9.27], [3.068, 5.99, 9.296], [-4.595, 7.639, 10.413], [-1.557, 7.645, 10.406], [1.417, 7.853, 11.154], [-1.398, 1.705, 11.161], [0.954, 4.61, 11.541], [-0.9, 10.762, 11.566], [-3.078, 4.687, 11.711], [3.098, 2.816, 12.175], [3.105, 6.064, 12.748], [-5.192, 6.089, 12.724], [-0.942, 6.077, 12.702], [-0.829, 8.551, 13.205], [0.861, 2.402, 13.19], [3.082, 8.578, 13.311], [1.065, 10.165, 14.511], [-1.049, 4.0, 14.503], [5.12, 6.765, 14.566], [1.066, 6.761, 14.542], [3.105, 3.999, 14.579], [-3.062, 6.864, 14.43], [-0.982, 8.328, 15.756], [3.081, 8.328, 15.801], [1.022, 2.178, 15.739], [-0.992, 10.765, 16.4], [-3.068, 4.648, 16.364], [1.019, 4.616, 16.345], [-0.956, 6.166, 17.574], [3.033, 6.146, 17.573], [-5.116, 6.167, 17.583], [-1.013, 2.876, 17.65], [-3.069, 9.03, 17.63], [1.043, 8.976, 17.725], [-0.999, 10.524, 18.903], [-3.078, 4.377, 18.89], [1.038, 4.394, 18.856], [5.062, 6.866, 19.372], [-2.988, 6.873, 19.368], [1.039, 6.784, 19.779]]}}, {"contact_face": "(010)", "contact_strains_percent": [0.7, -3.8], "area_angstrom2": 75.8, "formula": "C72Ga24Sc30Si78", "electron_barrier_eV": 0.43, "hole_barrier_eV": 1.79, "interface_energy_J_per_m2": 1.79, "rough_electron_barriers_at_the_semiconductors_upper_and_lower_faces_from_the_field_in_its_middle_eV": [0.29, 0.58], "k_mesh": [4, 4, 1], "largest_force_eV_per_angstrom": 0.19, "relaxation_settled": true, "thickest_mixed_layer_angstrom": 1.6, "contact_atoms": 54, "contact_atoms_over_3.6_angstrom_from_the_semiconductors": 31, "structure_from_the_learned_potential": {"lattice_angstrom": [[6.157, 6.157, 0.0], [-6.157, 6.157, 0.0], [3.267, -1.959, 35.139]], "species": ["Ga", "Ga", "Ga", "Ga", "Ga", "Sc", "Sc", "Sc", "Sc", "Sc", "Sc", "Sc", "Sc", "Sc", "C", "Sc", "Si", "Si", "Si", "Si", "Si", "C", "C", "C", "C", "C", "C", "C", "Si", "Si", "Si", "Si", "Si", "Si", "Si", "Si", "C", "C", "C", "C", "C", "C", "C", "C", "Si", "Si", "Si", "Si", "Si", "Si", "Si", "Si", "C", "C", "C", "C", "C", "C", "C", "C", "Si", "Si", "Si", "Si", "Si", "Si", "Si", "Si", "C", "C", "C", "C", "C", "C", "C", "C", "Si", "Si", "Si", "Si", "Si", "Si", "Si", "Si", "C", "C", "C", "C", "C", "C", "C", "C", "Si", "Si", "Si", "Si", "Si", "Si", "Si", "Si", "C", "C", "C", "C", "C", "C", "C", "C", "Si", "Si", "Si", "Si", "Si", "Si", "Si", "Si", "C", "C", "C", "C", "C", "C", "C", "C", "Si", "Si", "Si", "Si", "Si", "Si", "Si", "Si", "C", "C", "C", "C", "C", "C", "C", "C", "Si", "Si", "Si", "Si", "Si", "Si", "Si", "Si", "C", "C", "C", "C", "C", "C", "C", "C", "Si", "Si", "Si", "Si", "Si", "Si", "Si", "Si", "Sc", "Ga", "Ga", "Sc", "Sc", "Ga", "Sc", "Sc", "Si", "Ga", "Sc", "Sc", "Sc", "Sc", "Sc", "Ga", "Ga", "Ga", "Ga", "Ga", "Ga", "Ga", "Ga", "Ga", "Ga", "Sc", "Sc", "Sc", "Sc", "Sc", "Sc", "Sc", "Sc", "Sc", "Sc", "Ga", "Ga", "Ga", "Ga", "Ga"], "cartesian_positions_angstrom": [[1.323, 2.237, -13.815], [2.583, 5.849, -13.81], [-2.445, 3.403, -13.793], [-1.209, 7.066, -13.76], [0.122, 10.789, -13.587], [5.053, 7.234, -13.119], [1.22, 8.148, -13.118], [-2.317, 9.581, -13.003], [-3.614, 5.867, -12.955], [0.063, 4.678, -12.892], [1.638, 2.223, -11.066], [3.178, 5.797, -11.035], [-3.24, 3.351, -11.033], [-1.542, 7.389, -10.866], [-2.091, 9.54, -10.798], [-0.197, 10.666, -10.651], [-1.198, 1.552, -10.416], [1.192, 7.664, -10.373], [-1.24, 4.757, -10.223], [1.071, 4.592, -10.185], [-4.176, 5.942, -10.111], [-1.684, 9.276, -9.406], [4.645, 6.182, -9.337], [1.458, 9.215, -9.309], [-1.599, 3.108, -9.296], [1.588, 6.148, -9.255], [1.451, 3.111, -9.144], [-1.38, 6.174, -9.094], [-0.062, 9.218, -8.249], [6.121, 6.143, -8.242], [3.025, 3.092, -8.202], [3.0, 9.253, -8.186], [3.146, 6.154, -8.177], [-2.927, 6.16, -8.152], [-0.043, 3.082, -8.13], [0.076, 6.171, -8.075], [-0.006, 10.767, -7.126], [3.075, 7.705, -7.107], [0.0, 1.511, -7.105], [-3.083, 7.71, -7.092], [3.092, 4.626, -7.08], [-3.088, 4.614, -7.075], [-0.0, 7.735, -7.067], [0.003, 4.611, -7.017], [1.526, 10.779, -6.003], [-4.617, 7.688, -6.001], [-1.534, 10.779, -6.0], [4.613, 7.684, -5.998], [1.542, 7.717, -5.987], [-1.545, 7.71, -5.986], [1.553, 4.612, -5.973], [-1.545, 4.618, -5.969], [-1.54, 3.067, -4.903], [-1.546, 6.166, -4.898], [-4.623, 6.155, -4.908], [1.544, 3.068, -4.899], [1.541, 6.166, -4.902], [1.541, 9.247, -4.9], [-1.538, 9.245, -4.9], [4.617, 6.155, -4.904], [0.0, 0.0, -3.81], [0.0, 3.079, -3.81], [-3.079, 3.079, -3.81], [-3.079, 6.157, -3.81], [3.079, 3.079, -3.81], [3.079, 6.157, -3.81], [0.0, 6.157, -3.81], [0.0, 9.236, -3.81], [0.0, 1.539, -2.721], [0.0, 4.618, -2.721], [-3.079, 4.618, -2.721], [-3.079, 7.696, -2.721], [3.079, 4.618, -2.721], [3.079, 7.696, -2.721], [0.0, 7.696, -2.721], [0.0, 10.775, -2.721], [1.539, 10.775, -1.633], [1.539, 1.539, -1.633], [4.618, 7.696, -1.633], [-1.539, 4.618, -1.633], [-1.539, 7.696, -1.633], [4.618, 4.618, -1.633], [1.539, 4.618, -1.633], [1.539, 7.696, -1.633], [-4.618, 6.157, -0.544], [1.539, 3.079, -0.544], [-1.539, 3.079, -0.544], [-1.539, 6.157, -0.544], [-1.539, 9.236, -0.544], [4.618, 6.157, -0.544], [1.539, 6.157, -0.544], [1.539, 9.236, -0.544], [-3.079, 3.079, 0.544], [-3.079, 6.157, 0.544], [0.0, 0.0, 0.544], [0.0, 3.079, 0.544], [0.0, 6.157, 0.544], [0.0, 9.236, 0.544], [3.079, 3.079, 0.544], [3.079, 6.157, 0.544], [-3.079, 4.618, 1.633], [-3.079, 7.696, 1.633], [0.0, 1.539, 1.633], [0.0, 4.618, 1.633], [0.0, 7.696, 1.633], [0.0, 10.775, 1.633], [3.079, 4.618, 1.633], [3.079, 7.696, 1.633], [4.618, 7.696, 2.721], [-1.539, 4.618, 2.721], [-4.618, 4.618, 2.721], [1.539, 1.539, 2.721], [1.539, 4.618, 2.721], [1.539, 7.696, 2.721], [-1.539, 7.696, 2.721], [4.618, 4.618, 2.721], [-1.539, 3.079, 3.81], [-1.539, 6.157, 3.81], [-4.618, 6.157, 3.81], [1.539, 3.079, 3.81], [1.539, 6.157, 3.81], [1.539, 9.236, 3.81], [-1.539, 9.236, 3.81], [4.618, 6.157, 3.81], [0.002, -0.003, 4.897], [0.0, 3.081, 4.898], [-3.078, 3.081, 4.901], [-3.08, 6.145, 4.894], [3.076, 3.08, 4.894], [3.08, 6.155, 4.893], [0.001, 6.146, 4.892], [0.003, 9.242, 4.897], [0.008, 7.684, 5.966], [-3.092, 7.69, 5.969], [3.081, 7.689, 5.986], [-0.004, 1.544, 5.986], [0.003, 10.782, 6.004], [3.079, 4.624, 6.001], [-3.07, 4.615, 6.012], [-0.0, 4.613, 6.014], [-1.542, 7.679, 7.016], [1.541, 7.693, 7.056], [-4.623, 7.679, 7.063], [-1.539, 1.542, 7.068], [1.544, 4.619, 7.084], [4.618, 4.628, 7.092], [-4.612, 4.613, 7.101], [-1.537, 4.616, 7.122], [-1.532, 9.215, 8.099], [1.544, 9.217, 8.148], [-1.554, 6.18, 8.157], [1.55, 3.082, 8.164], [-4.616, 6.161, 8.187], [4.617, 6.178, 8.18], [1.533, 6.144, 8.204], [-1.566, 3.059, 8.214], [-3.017, 8.892, 9.171], [-0.015, 8.999, 9.175], [-0.006, 2.856, 9.209], [-0.042, 6.471, 9.236], [3.084, 6.502, 9.247], [-0.001, 0.082, 9.276], [-3.066, 6.347, 9.298], [3.03, 9.066, 9.346], [1.635, 4.524, 10.52], [-0.037, 10.61, 11.1], [0.73, 1.72, 11.228], [1.085, 8.017, 11.593], [-2.646, 7.942, 11.631], [-0.569, 5.844, 11.597], [-3.41, 4.758, 11.692], [4.183, 6.97, 11.729], [3.847, 4.363, 12.067], [-0.818, 3.492, 12.387], [1.972, 5.138, 13.852], [-0.276, 10.162, 13.903], [0.851, 1.452, 13.947], [3.316, 8.885, 14.17], [-1.529, 6.247, 14.105], [0.853, 7.663, 14.534], [-4.022, 5.183, 14.6], [4.529, 6.418, 14.56], [-2.776, 8.802, 14.463], [-0.317, 3.845, 14.886], [0.295, 5.816, 16.269], [1.479, 9.445, 16.27], [3.942, 4.535, 16.119], [-3.423, 6.978, 16.266], [-0.964, 2.024, 16.368], [-1.002, 8.27, 16.845], [0.259, 11.891, 16.816], [2.737, 6.975, 16.894], [1.57, 3.289, 16.87], [-2.215, 4.527, 16.94], [0.272, 5.771, 19.136], [1.526, 9.449, 19.139], [3.943, 4.519, 19.146], [-3.442, 6.998, 19.156], [-0.998, 2.05, 19.173], [-0.953, 8.235, 19.729], [0.258, 11.902, 19.721], [2.722, 6.997, 19.828], [1.461, 3.297, 19.78], [-2.174, 4.502, 19.842]]}, "structure_relaxed_in_r2scan": {"lattice_angstrom": [[6.157, 6.157, 0.0], [-6.157, 6.157, 0.0], [3.327, -1.942, 35.055]], "species": ["Ga", "Ga", "Ga", "Ga", "Ga", "Sc", "Sc", "Sc", "Sc", "Sc", "Sc", "Sc", "Sc", "Sc", "C", "Sc", "Si", "Si", "Si", "Si", "Si", "C", "C", "C", "C", "C", "C", "C", "Si", "Si", "Si", "Si", "Si", "Si", "Si", "Si", "C", "C", "C", "C", "C", "C", "C", "C", "Si", "Si", "Si", "Si", "Si", "Si", "Si", "Si", "C", "C", "C", "C", "C", "C", "C", "C", "Si", "Si", "Si", "Si", "Si", "Si", "Si", "Si", "C", "C", "C", "C", "C", "C", "C", "C", "Si", "Si", "Si", "Si", "Si", "Si", "Si", "Si", "C", "C", "C", "C", "C", "C", "C", "C", "Si", "Si", "Si", "Si", "Si", "Si", "Si", "Si", "C", "C", "C", "C", "C", "C", "C", "C", "Si", "Si", "Si", "Si", "Si", "Si", "Si", "Si", "C", "C", "C", "C", "C", "C", "C", "C", "Si", "Si", "Si", "Si", "Si", "Si", "Si", "Si", "C", "C", "C", "C", "C", "C", "C", "C", "Si", "Si", "Si", "Si", "Si", "Si", "Si", "Si", "C", "C", "C", "C", "C", "C", "C", "C", "Si", "Si", "Si", "Si", "Si", "Si", "Si", "Si", "Sc", "Ga", "Ga", "Sc", "Sc", "Ga", "Sc", "Sc", "Si", "Ga", "Sc", "Sc", "Sc", "Sc", "Sc", "Ga", "Ga", "Ga", "Ga", "Ga", "Ga", "Ga", "Ga", "Ga", "Ga", "Sc", "Sc", "Sc", "Sc", "Sc", "Sc", "Sc", "Sc", "Sc", "Sc", "Ga", "Ga", "Ga", "Ga", "Ga"], "cartesian_positions_angstrom": [[1.299, 2.218, -13.767], [2.513, 5.878, -13.754], [-2.48, 3.388, -13.726], [-1.271, 7.066, -13.689], [0.082, 10.79, -13.551], [5.02, 7.226, -13.108], [1.156, 8.178, -13.105], [-2.379, 9.619, -12.948], [-3.662, 5.828, -12.888], [0.014, 4.647, -12.882], [1.595, 2.184, -11.048], [3.186, 5.848, -10.955], [-3.215, 3.269, -10.946], [-1.552, 7.457, -10.824], [-2.104, 9.582, -10.804], [-0.199, 10.624, -10.605], [-1.142, 1.557, -10.391], [1.147, 7.666, -10.354], [-1.254, 4.763, -10.224], [1.069, 4.583, -10.208], [-4.198, 5.903, -10.083], [-1.68, 9.268, -9.396], [4.659, 6.19, -9.321], [1.452, 9.215, -9.293], [-1.606, 3.112, -9.293], [1.597, 6.135, -9.268], [1.452, 3.112, -9.15], [-1.37, 6.166, -9.09], [-0.07, 9.212, -8.239], [6.131, 6.146, -8.226], [3.028, 3.088, -8.199], [3.001, 9.253, -8.169], [3.15, 6.151, -8.169], [-2.922, 6.153, -8.162], [-0.044, 3.082, -8.133], [0.083, 6.161, -8.078], [-0.007, 10.762, -7.112], [3.075, 7.701, -7.097], [0.001, 1.515, -7.093], [-3.083, 7.703, -7.091], [3.092, 4.624, -7.076], [-3.086, 4.613, -7.065], [0.002, 7.727, -7.058], [0.008, 4.607, -7.014], [1.528, 10.776, -6.001], [-4.613, 7.69, -5.999], [-1.536, 10.778, -5.995], [4.616, 7.685, -5.995], [1.539, 7.715, -5.983], [-1.545, 7.701, -5.987], [1.553, 4.609, -5.973], [-1.542, 4.618, -5.97], [-1.538, 3.068, -4.899], [-1.546, 6.162, -4.893], [-4.623, 6.156, -4.904], [1.546, 3.069, -4.894], [1.54, 6.164, -4.899], [1.543, 9.245, -4.894], [-1.538, 9.24, -4.899], [4.616, 6.155, -4.898], [0.0, 0.0, -3.81], [0.0, 3.079, -3.81], [-3.079, 3.079, -3.81], [-3.079, 6.157, -3.81], [3.079, 3.079, -3.81], [3.079, 6.157, -3.81], [0.0, 6.157, -3.81], [0.0, 9.236, -3.81], [0.0, 1.539, -2.721], [0.0, 4.618, -2.721], [-3.079, 4.618, -2.721], [-3.079, 7.696, -2.721], [3.079, 4.618, -2.721], [3.079, 7.696, -2.721], [0.0, 7.696, -2.721], [0.0, 10.775, -2.721], [1.539, 10.775, -1.633], [1.539, 1.539, -1.633], [4.618, 7.696, -1.633], [-1.539, 4.618, -1.633], [-1.539, 7.696, -1.633], [4.618, 4.618, -1.633], [1.539, 4.618, -1.633], [1.539, 7.696, -1.633], [-4.618, 6.157, -0.544], [1.539, 3.079, -0.544], [-1.539, 3.079, -0.544], [-1.539, 6.157, -0.544], [-1.539, 9.236, -0.544], [4.618, 6.157, -0.544], [1.539, 6.157, -0.544], [1.539, 9.236, -0.544], [-3.079, 3.079, 0.544], [-3.079, 6.157, 0.544], [0.0, 0.0, 0.544], [0.0, 3.079, 0.544], [0.0, 6.157, 0.544], [0.0, 9.236, 0.544], [3.079, 3.079, 0.544], [3.079, 6.157, 0.544], [-3.079, 4.618, 1.633], [-3.079, 7.696, 1.633], [0.0, 1.539, 1.633], [0.0, 4.618, 1.633], [0.0, 7.696, 1.633], [0.0, 10.775, 1.633], [3.079, 4.618, 1.633], [3.079, 7.696, 1.633], [4.618, 7.696, 2.721], [-1.539, 4.618, 2.721], [-4.618, 4.618, 2.721], [1.539, 1.539, 2.721], [1.539, 4.618, 2.721], [1.539, 7.696, 2.721], [-1.539, 7.696, 2.721], [4.618, 4.618, 2.721], [-1.539, 3.079, 3.81], [-1.539, 6.157, 3.81], [-4.618, 6.157, 3.81], [1.539, 3.079, 3.81], [1.539, 6.157, 3.81], [1.539, 9.236, 3.81], [-1.539, 9.236, 3.81], [4.618, 6.157, 3.81], [-0.0, -0.002, 4.9], [0.001, 3.084, 4.899], [-3.08, 3.085, 4.904], [-3.081, 6.147, 4.897], [3.075, 3.081, 4.897], [3.081, 6.155, 4.894], [-0.0, 6.149, 4.894], [0.001, 9.243, 4.9], [0.004, 7.686, 5.962], [-3.096, 7.688, 5.97], [3.08, 7.692, 5.98], [-0.003, 1.546, 5.978], [-0.002, 10.783, 6.005], [3.079, 4.624, 5.996], [-3.076, 4.62, 6.014], [-0.002, 4.617, 6.008], [-1.546, 7.679, 7.02], [1.54, 7.698, 7.052], [-4.629, 7.68, 7.068], [-1.539, 1.546, 7.062], [1.546, 4.621, 7.082], [4.612, 4.624, 7.099], [-4.622, 4.62, 7.11], [-1.539, 4.622, 7.122], [-1.542, 9.205, 8.109], [1.533, 9.215, 8.138], [-1.552, 6.18, 8.157], [1.544, 3.079, 8.151], [-4.636, 6.168, 8.2], [4.621, 6.188, 8.165], [1.536, 6.155, 8.195], [-1.562, 3.06, 8.203], [-3.042, 8.879, 9.177], [-0.015, 8.981, 9.182], [-0.014, 2.963, 9.223], [-0.035, 6.448, 9.241], [3.09, 6.483, 9.251], [-0.026, 0.058, 9.302], [-3.072, 6.352, 9.31], [3.023, 9.093, 9.341], [1.674, 4.489, 10.562], [-0.05, 10.562, 11.083], [0.76, 1.747, 11.185], [1.136, 8.002, 11.61], [-2.672, 7.925, 11.638], [-0.54, 5.823, 11.608], [-3.39, 4.729, 11.682], [4.295, 6.887, 11.729], [3.881, 4.292, 12.161], [-0.801, 3.454, 12.38], [2.021, 5.22, 13.89], [-0.246, 10.162, 13.932], [0.892, 1.467, 13.959], [3.33, 8.841, 14.171], [-1.533, 6.275, 14.108], [0.85, 7.673, 14.576], [-3.989, 5.174, 14.612], [4.586, 6.414, 14.575], [-2.766, 8.837, 14.447], [-0.295, 3.863, 14.847], [0.292, 5.821, 16.274], [1.49, 9.458, 16.288], [3.969, 4.546, 16.132], [-3.41, 6.982, 16.301], [-0.936, 2.042, 16.353], [-0.986, 8.285, 16.835], [0.28, 11.912, 16.804], [2.75, 6.989, 16.884], [1.594, 3.317, 16.86], [-2.204, 4.523, 16.92], [0.284, 5.783, 19.092], [1.542, 9.48, 19.111], [3.944, 4.527, 19.142], [-3.428, 7.025, 19.134], [-0.993, 2.071, 19.144], [-0.928, 8.256, 19.718], [0.264, 11.926, 19.692], [2.71, 7.014, 19.784], [1.466, 3.313, 19.767], [-2.153, 4.517, 19.806]]}}], "notes_on_the_results": {"notes": ["at electron barriers under 0.02 eV the Fermi level is inside r²SCAN's own conduction band, whose electrons may hold the barrier up", "in all of its cells the two crystals have mixed, so the interface isn't abrupt: the barrier there is that of the mixed layer found, and not of the contact's own crystal and face, and the interface energy includes the heat of that reaction, as far as this thin cell and short search let it go", "the search could add or remove atoms at the chemical potentials given, as if from a reservoir, and the interface energy includes what that gained; had the two crystals been their only source, with pure elements left over, the same cells would give 2.51 J/m², or less if those elements reacted in turn"]}, "run_times": ["structure search with the learned potential PET-MAD, 2 runs (204 to 207 atoms): 1,076 to 1,077 s each on 16 vCPUs (AMD EPYC).", "r²SCAN relaxation in our DFT code, 2 runs (204 to 207 atoms): 252 to 317 s each on 16 vCPUs (AMD EPYC, Intel Xeon).", "r²SCAN single point in our DFT code (207 atoms): 1,095 s on 16 vCPUs (AMD EPYC).", "r²SCAN single point in our DFT code (204 atoms): 409 s on 16 vCPUs (Intel Xeon)."]}